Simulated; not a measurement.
{"formula": "Rb3RuO5", "space_group": "P3_121", "property": "refractive index and optical absorption", "method": {"name": "r²SCAN by independent particles, moved to HSE06's gap, without excitons, local fields, phonons or spin–orbit coupling", "program": "dft", "known_error": "We have no test on magnets, and in our tests on 54 other crystals with direct gaps over 1.2 eV, it missed the refractive index measured below the gap by 3% on average."}, "notes": ["The onsets share the error of HSE06's gap. In our one test on a magnet of a 4d or 5d metal HSE06's gap was about 2 eV wider than the measured one, and in 44 magnetic insulators of 3d metals it missed by 0.7 eV on average.", "Coordinates of k are in the reciprocal axes of the conventional cell.", "The remaining notes are on the crystal's structure and ground state.", "r²SCAN can choose the wrong magnetic order, or give one to a crystal that really has none."], "caution": "Some of these results are doubtful; see the notes after them.", "values": {"refractive_index_at_long_wavelengths": 2.04, "electronic_permittivity": 4.16, "refractive_index_at_589_nm": 1.88, "refractive_index_at_589_nm_by_polarisation": {"across c": 1.92, "along c": 1.8}, "birefringence_at_long_wavelengths": 0.056, "birefringence_at_589_nm": 0.126, "abbe_number": null, "onset_of_direct_absorption_at_1_per_μm_eV": 1.68, "onset_above_band_gap_eV": 0.0, "onset_of_direct_absorption_at_10_per_μm_eV": 1.72, "direct_absorption_at_589_nm_per_μm": 2.1, "efficiency_of_an_ideal_solar_cell_0.5_μm_thick_by_direct_absorption_percent": 20.9}, "structure": {"cell": {"a": 6.299, "c": 15.083}, "sites": [["Rb", "3a", 0.2842, 0, "1/3"], ["Rb", "6c", 0.0823, 0.3661, 0.9163], ["Ru", "3b", 0.3798, 0, "5/6"], ["O", "3b", 0.6591, 0, "5/6"], ["O", "6c", 0.1559, 0.8492, 0.9192], ["O", "6c", 0.2189, 0.7128, 0.7672]], "relaxed_in": "r²SCAN", "starting_structure": "a guess, made by putting other elements into another crystal's structure, and relaxing or resizing it with learned potentials"}, "ground_state": {"method": "r²SCAN", "program": "dft", "energy_above_hull_meV_per_atom": 0, "magnetic_order": "ferrimagnetic", "kind_of_order_is_decided_in_this_method": false}, "notes_on_the_results": {"notes": ["Every transition is moved up by 1.34 eV, which makes the least direct gap 1.68 eV, as in HSE06. That is also its band gap.", "The transition across r²SCAN's least direct gap, at a point near k = (0.3, 0.15, 0.48), is forbidden or nearly so: its Kane energy 2|p|²/m is under 0.01 eV. The first transition at that point whose mean Kane energy is 1 eV or more lies 2.27 eV higher. But absorption is strong just above that gap, so the transition across the least direct gap doesn't describe the edge.", "Up to 9 eV, the mean ε₂, smoothed by 0.1 eV, has 6 peaks, of which the lowest in energy and the most prominent are 2.2 at 1.8 eV, 6.6 at 3.7 eV, 4.7 at 6.9 eV and 6.2 at 7.8 eV.", "Light of 589 nm lies above the direct gap, so the index there is the real part of a complex one, which we haven't tested and which can change fast with the wavelength. The mean index rises by 0.5896 from 656 to 486 nm, for an Abbe number of 1.5, which doesn't count, since the crystal absorbs at or near those wavelengths.", "Sunlight (AM1.5G) offers 23.2 mA/cm² above the band gap of 1.68 eV, of which a film 500 nm thick on a mirror, with no reflection at its front, absorbs 16.6. With only the radiative loss of a perfect absorber with that gap, a film's efficiency would be 20.9%. That is as uncertain as the absorption near the edge.", "The shift exceeds the gap that it corrects, so the strength of the absorption near the edge is uncertain. Where that absorption is strong, the index is uncertain too, even at long wavelengths. In a magnet one shift for all transitions is crude, and those within an ion's own shell, which colour many such crystals, are missing.", "The order of its spins splits polarisations that the given structure makes alike, so the spread of the onsets is unsure, and the birefringence may owe something to that order.", "HSE06 can hold up moments and open a false gap in a compound of a 4d or 5d metal that is really a metal, as many ruthenates and molybdates are.", "The remaining notes are on the crystal's structure and ground state.", "The magnetic order is undecided, since the lowest states are too close to rank with confidence.", "Without a U, the gap in r²SCAN of a compound with moments on an open d shell can be several times too narrow.", "The ground state leaves out spin–orbit coupling, which is strong on Ru, and can change or remove the moments, and with them the order and any gap."]}, "run_times": {"this_property": ["HSE06 single point with band energies (27 atoms, 36 k-points, bands at 7 k-points, spin-polarised): 4.9 min on 32 vCPUs (Intel Xeon).", "r²SCAN single point with independent-particle optics (27 atoms, 72 k-points, 226 bands, k·p interpolation between the k-points, spin-polarised): 3.5 min on 16 vCPUs (Intel Xeon).", "r²SCAN single point with independent-particle optics (27 atoms, 72 k-points, 1 k-point for the optics, 48 empty bands, spin-polarised): 2.6 min on 16 vCPUs (Intel Xeon).", "Together these used 4.2 vCPU-hours."]}}